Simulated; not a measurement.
{"formula": "C16H24MnN6O10S4", "space_group": "P-1", "property": "refractive index and optical absorption", "method": {"name": "r²SCAN+rVV10 by independent particles, moved to HSE06's gap, without excitons, local fields, phonons or spin–orbit coupling", "program": "dft", "known_error": "We have no test on magnets, and in our tests on 54 other crystals with direct gaps over 1.2 eV, it missed the refractive index measured below the gap by 3% on average."}, "notes": ["In a magnet one shift for all transitions is crude, and those within an ion's own shell, which colour many such crystals, are missing.", "The onsets share the error of HSE06's gap. In our tests on eight chalcogenides of divalent manganese, HSE06 missed the measured gap by 0.3 eV on average, and was about 1 eV too narrow in the one oxide.", "Coordinates of k are in the reciprocal axes of the conventional cell.", "The remaining notes are on the crystal's structure and ground state.", "Without a U, the gap in r²SCAN+rVV10 of a compound with moments on an open d shell can be several times too narrow.", "r²SCAN+rVV10 can choose the wrong magnetic order, or give one to a crystal that really has none."], "caution": "Some of these results are doubtful; see the notes after them.", "structure": {"cell": {"a": 6.591, "b": 9.559, "c": 10.65, "alpha": 63.75, "beta": 88.05, "gamma": 84.13}, "sites": [["N", "2i", 0.3363, 0.8072, 0.5836], ["N", "2i", 0.3913, 0.559, 0.8288], ["N", "2i", 0.4122, 0.6674, 0.5896], ["H", "2i", -0.0055, 0.485, 0.4041], ["H", "2i", 0.0307, 0.6956, 0.0689], ["H", "2i", 0.0615, 0.4397, 0.1947], ["H", "2i", 0.0713, 0.2629, 0.6428], ["H", "2i", 0.2149, 0.0064, 0.6647], ["H", "2i", 0.2179, 0.7056, 0.1569], ["H", "2i", 0.3368, 0.1518, 0.8587], ["H", "2i", 0.3433, 0.904, 0.3673], ["H", "2i", 0.3512, 0.6693, 0.8174], ["H", "2i", 0.3954, 0.9756, 0.8896], ["H", "2i", 0.3578, 0.4657, 0.9184], ["H", "2i", 0.445, 0.6524, 0.501], ["Mn", "1a", 0, 0, 0], ["C", "2i", 0.0589, 0.3707, 0.4166], ["C", "2i", 0.0962, 0.3466, 0.2983], ["C", "2i", 0.1017, 0.2475, 0.5487], ["C", "2i", 0.1824, 0.102, 0.5618], ["C", "2i", 0.1777, 0.2008, 0.3114], ["C", "2i", 0.2227, 0.075, 0.444], ["C", "2i", 0.307, 0.9209, 0.4605], ["C", "2i", 0.4289, 0.5395, 0.7141], ["O", "2i", 0.0814, 0.7518, 0.1169], ["O", "2i", 0.1204, 0.0508, 0.1645], ["O", "2i", 0.1512, 0.3313, 0.0395], ["O", "2i", 0.2885, 0.0478, 0.9017], ["O", "2i", 0.451, 0.1518, 0.1511], ["S", "2i", 0.2295, 0.1821, 0.1548], ["S", "2i", 0.499, 0.6383, 0.2828]], "relaxed_in": "r²SCAN+rVV10", "starting_structure": "a measured one from the Crystallography Open Database"}, "values": {"refractive_index_at_long_wavelengths": 1.79, "electronic_permittivity": 3.19, "refractive_index_at_589_nm": 1.84, "refractive_index_at_589_nm_by_polarisation": {"at 14° from a": 1.58, "at 6° from c": 1.8, "at 33° from b": 2.1}, "birefringence_at_long_wavelengths": 0.441, "birefringence_at_589_nm": 0.523, "abbe_number": 19, "onset_of_direct_absorption_at_1_per_μm_eV": 3.48, "onset_above_band_gap_eV": 0.01, "onset_of_direct_absorption_at_10_per_μm_eV": 4.33, "direct_absorption_at_589_nm_per_μm": 0, "efficiency_of_an_ideal_solar_cell_0.5_μm_thick_by_direct_absorption_percent": 0.8}, "ground_state": {"method": "r²SCAN+rVV10", "program": "dft", "energy_above_hull_meV_per_atom": 200, "magnetic_order": "ferromagnetic", "kind_of_order_is_decided_in_this_method": false}, "notes_on_the_results": {"notes": ["Every transition is moved up by 1.56 eV, which makes the least direct gap 3.48 eV, as in HSE06. That is also its band gap, to within 0.02 eV.", "The transition across r²SCAN+rVV10's least direct gap, at a point near k = (0.17, 0.39, 0.5), is weak: its Kane energy 2|p|²/m is 0.04 eV, as a mean over polarisations. The first transition at that point whose mean Kane energy is 1 eV or more lies 0.89 eV higher.", "Some polarisation reaches 1 per μm at 3.48 eV, but from 4.07 to 4.30 eV none does, and only at 4.72 eV do they all. The first polarisation lies at 34° from b and the last at 29° from a, 83° apart. In between, the strongest absorption falls back to 0.00 per μm, at 4.22 eV.", "Up to 10 eV, the mean ε₂, smoothed by 0.1 eV, has 6 peaks, of which the lowest in energy and the most prominent are 4.7 at 4.4 eV, 4.6 at 4.8 eV, 1.9 at 5.6 eV and 2.4 at 6.7 eV.", "A weaker band lies below the main absorption, and the onset at 1 per μm may be either's.", "The remaining notes are on the crystal's structure and ground state.", "The magnetic order is undecided, since the lowest states are too close to rank with confidence."]}, "run_times": {"this_property": ["HSE06 single point with band energies (61 atoms, 18 k-points, bands at 9 k-points, spin-polarised): 2.5 min on 32 vCPUs (Intel Xeon).", "r²SCAN+rVV10 single point with independent-particle optics (61 atoms, 72 k-points, 262 bands, k·p interpolation between the k-points, spin-polarised): 5.5 min on 16 vCPUs (Intel Xeon).", "r²SCAN+rVV10 single point with independent-particle optics (61 atoms, 72 k-points, 1 k-point for the optics, 84 empty bands, spin-polarised): 4.8 min on 16 vCPUs (Intel Xeon).", "Together these used 4.1 vCPU-hours."]}}